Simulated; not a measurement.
{"property": "adsorption energy", "adsorbate": "CF3", "adsorbate_name": "trifluoromethyl radical", "adsorbate_formula": "CF3", "surface": "bare RuAl(110)", "series": ["Adsorption of CFx on bare RuAl(110), changing the number of F", "Adsorption of CF3 on bare silicides and aluminides, changing the compound"], "definition": "The energy of the slab with one adsorbate, less those of the relaxed clean slab and the free adsorbate, so that a negative one means binding. It has no zero-point, thermal or spin–orbit term.", "method": "Plane-wave PAW DFT, with a dipole correction and Gaussian smearing of 0.2 eV, extrapolated to none. r²SCAN+rVV10 relaxed the slabs at a cutoff of 570 eV with a shifted 2×2 mesh, and their energies are single points with a Γ-centred 3×3 mesh. rev-vdW-DF2 and vdW-DF2 each relaxed the lowest structure and its references again, with no search of its own (so a looser form may be lower in it) and with the slab scaled to its own lattice, at 510 eV (570 for vdW-DF2). The free adsorbate is in a box, at Γ with 0.01 eV of smearing. The DFT code's cutoffs are the middle of a smooth edge, and its single points have its search for lower electronic states. The slab's runs have no spin, though r²SCAN+rVV10 would lower the clean one's free energy at this smearing by 0.04 eV by making it magnetic, which is probably an artefact.", "slab": "The slab was cut from the bulk crystal, with 4 atomic layers. The lowest 2 are held at the bulk's places. Its cell has 32 Ru and 32 Al, and one adsorbate on one side, which is 1.00 per nm².", "search": "The learned potential PET-MAD with D3 and another learned potential proposed poses from 208 starts and 48 further moves. DFT took a few steps in 12 trials, and went on to relax 4. The search was for the whole molecule, and didn't look for its reactions, whose products may lie much lower. Starts were put in contact, so a barrier may lie between the gas and a structure here.", "known_errors": "Against 21 measured energies of atoms, CH₃, CO and NO on late transition metals, most at a higher coverage than ours, r²SCAN+rVV10 failed our check. It missed them by 0.55 eV on average (23% of their mean), always binding too strongly, and changes between like cases by 0.14 eV (38%). The other methods' errors in the energies were 20% in rev-vdW-DF2, 8% in vdW-DF2 and 8% in RPBE. For CO and NO alone r²SCAN+rVV10's error was 51%, and it put CO on another site on 4 of 5 metals where it is measured on top. None of those adsorbates had F. Against the RPA on its own structures, on Cu, Ru, Mo and TiN, r²SCAN+rVV10 bound molecules more strongly by 0.42 eV on average (44%, in 38 cases), and atoms and radicals by 0.45 eV (12%, in 17). rev-vdW-DF2 did so by 21% and 13%. In 70 random cases, two searches that were at least as thorough as this one differed by over 0.05 eV in five (by up to 1.2 eV, or about 50%), and in a sixth only one of them found a minimum with the molecule whole. So a lower structure is missed in a few per cent or more. In 25 cases, 1.3 to 2 times the area moved the energy by 0.02 eV on average (1%), and 0.19 at most. On ten metallic faces two more held layers moved CO's and O's energies by 0.06 eV on average (2%), and by 0.13 at most.", "adsorption_energy_eV": {"r²SCAN+rVV10": -2.33, "rev-vdW-DF2": -2.31, "vdW-DF2": -2.07}, "agreement": "The 3 functionals agree on the sign. They span 0.26 eV, or 11% of r²SCAN+rVV10's value.", "lower_product_from_another_start": {"about": "So in r²SCAN+rVV10 the whole adsorbate is at best metastable. The barrier to this wasn't calculated and may be high, and other products may lie lower.", "binding": "It is split into CF (bonded to the surface's Ru) and 2 × F (bonded to the surface's Al and Ru). Within the adsorbate 2 C–F bonds opened.", "energy_from_the_same_zero_eV": {"r²SCAN+rVV10": -4.24, "rev-vdW-DF2": -4.06, "vdW-DF2": -4.37}}, "in_r²SCAN+rVV10": {"geometry": {"about": "A bond here is a distance within 0.4 Å of the sum of two covalent radii, or 0.3 Å with H.", "binding": "Its C is bonded to 1 Ru of the surface; 1 of its F is bonded to 1 Ru of the surface.", "bonds_to_the_surface": {"adsorbate C (which had bonds to 3 F) to surface Ru": {"ang": [2.08], "bond_index_ICOBI": [0.66]}, "adsorbate F (which had bonds to 1 C) to surface Ru": {"ang": [2.37], "bond_index_ICOBI": [0.1]}}, "height_of_its_lowest_C_over_the_outermost_Al_and_Ru_ang": 2.09, "its_most_changed_bonds_free_and_adsorbed_ang": {"C–F": [[1.32, 1.449], [1.32, 1.354], [1.32, 1.354]]}, "angles_free_and_adsorbed_deg": {"at its bonded C": [[111.2, 111.2, 111.2], [102.1, 102.2, 105.3]]}, "largest_move_in_the_slab_but_for_H_ang": {"Ru": 0.12}, "shortest_distance_to_its_periodic_images_ang": 8.44}, "parts_of_the_energy_eV": {"straining_the_slab": 0.1, "straining_the_adsorbate": 0.65, "joining_the_two_in_those_shapes": -3.08}, "rVV10's_term_within_the_whole_eV": -0.23, "bader_charges_e": {"net_on_the_adsorbate's_atoms": -0.53, "at_its_closest_bonds_before_and_after": {"adsorbate C (which had bonds to 3 F)": [1.99, 1.5], "adsorbate F (which had bonds to 1 C)": [-0.66, -0.65], "surface Ru": [-1.84, -1.4]}}, "dipole_of_the_free_adsorbate_debye": 0.27, "work_function_clean_and_covered_eV": [4.82, 5.27], "d_band_centre_of_the_clean_site_from_the_fermi_level_eV": {"Ru": -0.92}, "moments_muB": {"free_adsorbate": 1.0, "clean_slab": 0.0, "slab_with_the_adsorbate": 0.0, "of_which_on_the_adsorbate_by_hirshfeld": 0.0}, "vibrations": {"about": "Harmonic and unscaled. The slab is fixed but for atoms bonded to the adsorbate (unless 6.5 or more times as heavy as their partner), so some modes are partly the slab's. The zero-point change is with all of it fixed. The adsorbed list has only modes with over 12% of their kinetic energy on the adsorbate. Modes against the surface are rough, and those under 100 cm⁻¹ aren't listed.", "free_per_cm": [1230, 1227, 1079, 700, 505, 505], "adsorbed_per_cm": [1052, 1007, 756, 655, 487, 477, 257, 212, 199], "change_of_zero_point_energy_on_adsorption_eV": 0.0}, "structure": {"about": "In Å, from the slab's nearest atom, with z along the outward normal.", "cell_ang": [[11.907, 0.0, 0.0], [-5.954, 8.42, 0.0], [0.0, 0.0, 23.0]], "adsorbate": ["C -0.64 0.01 1.98", "F -0.26 -1.06 2.72", "F -0.27 1.09 2.70", "F -2.08 0.00 2.16"], "nearest_atoms_of_the_slab": ["Ru 0.00 0.00 0.00", "Ru -2.91 0.00 -0.06", "Al -1.45 2.15 -0.16", "Al -1.44 -2.15 -0.15", "Al 1.52 2.11 -0.11", "Al 1.52 -2.11 -0.11", "Al -4.42 2.08 -0.11", "Al -4.42 -2.08 -0.12", "Ru 2.97 0.00 -0.13", "Ru 0.05 4.23 -0.13"]}}, "as_the_other_functionals_relaxed_it": {"rev-vdW-DF2": {"lattice_longer_by_percent": 0.5, "binding": "Its C is bonded to 1 Ru of the surface.", "bond_from_its_C_to_Ru_ang": 2.1}, "vdW-DF2": {"lattice_longer_by_percent": 2.7, "binding": "Its C is bonded to 1 Ru of the surface.", "bond_from_its_C_to_Ru_ang": 2.16}}, "orbital_levels_from_the_vacuum_eV": {"about": "An empty level within 1.2 eV of the vacuum is left out.", "r²SCAN+rVV10": {"free_adsorbate": {"highest_filled": -6.77, "lowest_empty": -2.92}}}, "runs_below": "They are those on the slab with its adsorbate, and any that ran out of memory. The references' had like inputs, and are left out with their warnings. The first steps were stopped after six on purpose, which the DFT code can call a failure.", "run_times": ["relaxations with a learned potential, and not DFT (68 atoms): 31 s on one shared H100.", "search for poses with the learned potential PET-MAD-S 1.6.0 and D3 (68 atoms): 537 s on 16 vCPUs (AMD EPYC).", "r²SCAN+rVV10 first steps from several poses in the DFT code, 4 runs (68 atoms): 157 to 731 s each on 8 vCPUs (AMD EPYC).", "r²SCAN+rVV10 relaxation, 3 runs (68 atoms): 113 to 147 s each on 8 vCPUs (AMD EPYC).", "r²SCAN+rVV10 forces at displaced structures, for vibrations, in the DFT code (68 atoms): 1,302 s on 8 vCPUs (Intel Xeon).", "r²SCAN+rVV10 single point, 2 runs (68 atoms): 196 to 950 s each on 8 vCPUs (AMD EPYC, Intel Xeon).", "rev-vdW-DF2 relaxation, 2 runs (68 atoms): 82 to 484 s each on 8 vCPUs (AMD EPYC, Intel Xeon).", "rev-vdW-DF2 single point, 2 runs (68 atoms): 44 to 54 s each on 8 vCPUs (AMD EPYC).", "vdW-DF2 relaxation, 2 runs (68 atoms): 176 to 279 s each on 8 vCPUs (AMD EPYC).", "vdW-DF2 single point, 2 runs (68 atoms): 83 to 111 s each on 8 vCPUs (AMD EPYC, Intel Xeon)."]}